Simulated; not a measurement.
{"formula": "Hf9Mo4P", "space_group": "P6_3/mmc", "property": "Bader charges", "method": {"name": "r²SCAN, with Bader's analysis of the density", "program": "our DFT code", "known_error": "In our tests on over 100 crystals, our DFT code's and VASP's mean charges of an element differed by 0.01 e in the median, and by about 0.3 e at most, in perchlorates, where our DFT code's match a calculation with all the electrons."}, "notes": ["Sites are numbered by element in the order of the structure's list, and are given only where an element's atoms differ by 0.05 e or more.", "A Bader charge is not an oxidation state: in a salt it's usually smaller, and in an alloy it also counts how the atoms share the space.", "Our own script averages the atoms' charges, and gives any maximum of the density on a bond between two like atoms of a non-metal or metalloid to those atoms.", "Electrons between the atoms, as in an electride, count as an atom's unless the density has a maximum there.", "The values leave out spin–orbit coupling."], "values": {"mean_charges_e": {"Hf": 0.83, "Mo": -1.34, "P": -2.13}, "charges_of_unlike_sites_e": {"Hf1": 0.61, "Hf2": 0.95, "Mo1": -0.77, "Mo2": -1.54}, "mean_basin_volumes_Å3": {"Hf": 18.3, "Mo": 22.0, "P": 23.4}}, "structure": {"cell": {"a": 8.627, "c": 8.583}, "sites": [["Hf", "6h", 0.5396, 0.0792, 0.25], ["Hf", "12k", 0.1978, 0.3956, 0.047], ["Mo", "2a", 0, 0, 0], ["Mo", "6h", 0.8902, 0.7804, 0.25], ["P", "2c", "1/3", "2/3", 0.25]], "relaxed_in": "r²SCAN", "starting_structure": "a calculated one from the Materials Project"}, "ground_state": {"method": "r²SCAN", "program": "our DFT code", "energy_above_hull_meV_per_atom": 0, "magnetic_order": "none"}, "run_times": {"this_property": ["Our DFT code, r²SCAN single point with Bader charges (28 atoms, 6×6×6 k-mesh): 85 s on 16 vCPUs (AMD EPYC)."]}}